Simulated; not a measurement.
{"formula": "Mn5TiO12", "space_group": "C2/m", "property": "relaxed structure and formation energy", "method": {"name": "r²SCAN+U+rVV10 (U = 1.7 eV on Mn and 1.4 eV on Ti)", "program": "dft", "known_error": "On oxides and halides with a U in our tests, it missed measured formation enthalpies by 0.03 eV per atom and volumes by 2% on average. Its competing phases and elements may have used any of our builds. Put on one zero, their energies agreed within 0.13 meV per atom in nine of ten, but about one magnetic run in fifty ended in another state."}, "notes": ["A learned potential took the relaxation's first steps, and DFT finished it. No distortion of lower symmetry was looked for, except any that an order of spins or orbitals brings, so the crystal may be unstable against one.", "The hull is built from a list of measured and predicted phases of these elements, in the same method. Most of those were relaxed by a learned potential and then loosely by DFT, which in a few left the potential's cell as it was.", "The energies of the metals with a U, and of O₂, F₂ and Cl₂, each have a shift that is fitted to measured formation enthalpies.", "A label such as Mn1 counts that element's sites, in the structure's order.", "The formation energy is relative to Mn's fitted energy, Ti's fitted energy and O₂'s fitted energy.", "Our list of phases has no other structure of this formula, so none was compared.", "In our tests on oxides, the gap in r²SCAN with a U missed measured ones by 0.5 eV on average, and was about as often too wide as too narrow.", "r²SCAN+U+rVV10 can choose the wrong magnetic order, or give one to a crystal that really has none."], "caution": "Some of these results are doubtful; see the notes after them.", "structure": {"cell": {"a": 4.995, "b": 8.651, "c": 8.984, "beta": 100.67}, "sites": [["Mn", "2a", 0, 0, 0], ["Mn", "4g", 0, 0.3332, 0], ["Mn", "4h", 0, 0.1667, 0.5], ["Ti", "2d", 0, 0.5, 0.5], ["O", "4i", 0.1945, 0, 0.6085], ["O", "4i", 0.3689, 0, 0.1065], ["O", "8j", 0.1313, 0.1667, 0.8939], ["O", "8j", 0.2069, 0.3292, 0.6085]], "relaxed_in": "r²SCAN+U+rVV10 (U = 1.7 eV on Mn and 1.4 eV on Ti)", "before_relaxation": {"source": "a calculated one from the Alexandria database", "space_group": "C2/m", "cell": {"a": 5.09, "b": 8.824, "c": 10.16, "beta": 90.08}, "sites": [["Mn", "2a", 0, 0, 0], ["Mn", "4g", 0, 0.3333, 0], ["Mn", "4h", 0, 0.1667, 0.5], ["Ti", "2d", 0, 0.5, 0.5], ["O", "4i", 0.1612, 0, 0.5954], ["O", "4i", 0.3337, 0, 0.094], ["O", "8j", 0.1664, 0.1666, 0.9061], ["O", "8j", 0.1697, 0.3305, 0.5954]]}}, "values": {"formation_energy_eV_per_atom": -1.988, "energy_above_hull_meV_per_atom": 104, "band_gap_eV": 2.1, "density_g_per_cm3": 4.48, "volume_Å3_per_atom": 10.6, "magnetic_order": "ferromagnetic", "kind_of_order_is_decided_in_this_method": true, "net_moment_μB_per_formula_unit": 15.0, "dimensions_of_bonding": 2, "is_polar": false, "nearest_neighbours_Å": {"Mn–O": 1.9, "Ti–O": 1.96}, "neighbours": {"Mn1, Mn2 and Mn3": "6 O at 1.90 to 1.91 Å [MnO₆ octahedron, angles 81 to 98°]", "Ti": "6 O at 1.96 Å [TiO₆ octahedron, angles 82 to 98°]", "O1 and O4": "2 Mn at 1.90 Å and 1 Ti at 1.96 Å", "O2 and O3": "3 Mn at 1.91 Å"}, "shortest_distances_of_other_pairs_Å": {"Mn–Mn": 2.88, "Mn–Ti": 2.88}, "lowest_mixture_of_other_formulas": [{"formula": "MnO2", "space_group": "P4_2/mnm", "share_of_atoms": 0.833, "formation_energy_eV_per_atom": -1.849, "structure_is_from": "the Materials Project"}, {"formula": "TiO2", "space_group": "Pbcn", "share_of_atoms": 0.167, "formation_energy_eV_per_atom": -3.308, "structure_is_from": "the Materials Project"}], "energy_above_that_mixture_meV_per_atom": 104}, "notes_on_the_results": {"notes": ["Through their 6 O, Mn1 and Mn2 each share edges with 6 Mn. Through its 6 O, Mn3 shares edges with 3 Mn and 3 Ti. Through its 6 O, Ti shares edges with 6 Mn.", "The strongest bonds, judged by their lengths, form layers, and the shortest contact between those is O–O at 3.01 Å.", "The TiO₂ in the mixture lies 5 meV per atom below its usual form, which is in space group P4_2/mnm (COD 9001681).", "Occupations of the d shells' natural orbitals, out of 1 for each spin, with U = 1.7 eV on Mn and 1.4 eV on Ti: Mn1, majority 0.99 × 3, 0.52 × 2 and minority 0.32 × 2, 0.11 × 2, 0.10; Mn2, majority 0.99 × 3, 0.52 × 2 and minority 0.32 × 2, 0.11 × 2, 0.10; Mn3, majority 0.99 × 3, 0.50 × 2 and minority 0.33 × 2, 0.12 × 2, 0.11; Ti, majority 0.31 × 2, 0.16 × 3 and minority 0.30 × 2, 0.15 × 2, 0.14.", "Whether the band gap is direct is left open, since the calculated cell is nearly 3 copies of a smaller one, whose bands it folds together."]}, "run_times": {"relaxation_and_ground_state": ["The learned potential PET-OMat, first guess at the structure, which DFT may not use (18 atoms): 9 s on 4 vCPUs (AMD EPYC).", "r²SCAN+U+rVV10 single point, 33 runs (spin-polarised): from 8 s (18 atoms, 48 k-points) to 29 s (72 atoms, 18 k-points, light settings) on 16 vCPUs (AMD EPYC), summing to 8.6 min.", "r²SCAN+U+rVV10 single point, 9 runs (18 atoms, 48 k-points, light settings): from 17 s to 26 s (both of those: spin-polarised) on 4 vCPUs (AMD EPYC), summing to 3.1 min.", "r²SCAN+U+rVV10 relaxation, 6 runs (spin-polarised): from 10 s (18 atoms, 48 k-points, 2 steps) to 39 s (36 atoms, 120 k-points, 2 steps) on 16 vCPUs (AMD EPYC), summing to 2.2 min.", "r²SCAN+U+rVV10 single point with band energies, 3 runs (18 atoms, 240 k-points, spin-polarised): from 18 s (bands at 26 k-points) to 28 s (bands at 122 k-points) on 16 vCPUs (AMD EPYC), summing to 70 s.", "Together these used 3.4 vCPU-hours."]}}